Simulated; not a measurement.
{"formula": "Y2RuAl4Ge2", "space_group": "I4/mmm", "property": "optical response and colour of a metal", "method": {"name": "r²SCAN", "program": "dft", "known_error": "In our tests on 21 metals, its reflectance near 633 nm missed the measured one by 4 percentage points in the median, but by 19 to 28 in copper, TiN and AuAl₂, and in an earlier test by 38 in VN."}, "notes": ["The spectrum is that of independent particles, without local fields or spin–orbit coupling. The free electrons' damping isn't calculated, but taken as 0.1 eV. The transitions between bands are smeared by 0.1 eV, and their lifetimes, which would smooth peaks and dips, are left out.", "A reflectance is a flat surface's at normal incidence, and the colour is that of its mirror reflection in daylight. They and ε are means over polarisations. The film is free-standing and has that mean ε, and the sunlight is AM1.5G. The sphere is far smaller than the wavelength, and a value for a range is a mean over photon energy. The dip is the lowest clear local minimum from 390 to 750 nm, and its place is only rough.", "The lowest plasmon is taken as the first energy at which ε₁ rises through zero with an ε₂ under 2, or under 5 if that zero is sharp. The strongest peak of energy loss can lie far higher. Over 8 eV ε₁ often grazes zero, so the plasmon can be many eV wide, and another zero could have counted. Its energy hasn't been tested against measurement."], "values": {"unscreened_plasma_energy_of_free_electrons_eV": 3.39, "least_unscreened_plasma_energy_over_polarisations_eV": 2.77, "polarisation_of_plasmon_and_onset": "across c", "lowest_plasmon_eV": 15.91, "interband_onset_eV": null, "reflectance_percent": {"450 nm": 42, "550 nm": 43, "633 nm": 46, "650 nm": 48}, "permittivity_at_633_nm": {"ε1": 2.4, "ε2": 14}, "dip_in_reflectance": {"wavelength_nm": 490, "reflectance_percent": 41}, "interband_ε2": {"0.5 eV": 37, "0.75 eV": 30, "1 eV": 24, "1.25 eV": 20, "1.5 eV": 21, "2 eV": 13, "3 eV": 14, "5 eV": 11}, "colour_CIELAB": {"L*": 71, "a*": 2, "b*": 1, "C*": 3}, "sunlight_absorbed_by_an_opaque_piece_percent": 50, "daylight_through_a_10_nm_film_percent": 33, "width_of_hyperbolic_range_eV": 0.0, "absorption_of_a_small_sphere_in_water_um2_per_um3": {"400 to 700 nm": 14, "700 to 1350 nm": 6.3}, "mean_interband_ε2_from_800_to_2500_nm": 25}, "structure": {"cell": {"a": 4.183, "c": 19.75}, "sites": [["Y", "4e", 0, 0, 0.184], ["Ru", "2a", 0, 0, 0], ["Al", "8g", 0, 0.5, 0.0675], ["Ge", "4e", 0, 0, 0.3355]], "relaxed_in": "r²SCAN", "starting_structure": "a guess, made by putting other elements into another crystal's structure, and relaxing or resizing it with learned potentials"}, "ground_state": {"method": "r²SCAN", "program": "dft", "energy_above_hull_meV_per_atom": 0, "magnetic_order": "none"}, "notes_on_the_results": {"notes": ["The free electrons' plasma energy is 3.39 eV (3.7 across c and 2.8 along c). The plasmon is given for light polarised across c, where the crystal conducts best. That polarisation's ε₁ first rises through zero at 0.93 eV, but with an ε₂ of 25 that is too damped to count as a plasmon. The lowest zero that is sharp, or has little loss, is the plasmon at 15.91 eV.", "For light polarised across c, the ε₂ of the transitions between bands is already over 1 at 0.3 eV, the lowest energy that is looked at, so no onset is given. A clear window, in which it stays under 1 just above the plasmon, is looked for only where the plasmon lies under 5 eV.", "At 633 nm, by axis, ε is −0.58 + 14i across c and 8.3 + 13i along c. Depending on the polarisation, it reflects 49% across c and 41% along c, a contrast of 8 points.", "The absorption of a small sphere of it in water has no strong, clear peak between 0.5 and 5 eV, but rises to 49 μm² per μm³ by 5 eV. The sphere's plasmon needs ε₁ near −3.5 and a small ε₂.", "From 4.11 eV to 4.55 eV, ε₁ is negative for one polarisation and positive for another, and that is the widest of several such stretches. But to count as hyperbolic it has to be larger in size than ε₂ in both, and no such range is 0.05 eV wide. Within that stretch it comes nearest at 4.28 eV, where ε is −2.6 + 13i across c and 4.6 + 15i along c."]}, "run_times": {"this_property": ["r²SCAN single point with independent-particle optics (9 atoms, 512 k-points, 66 empty bands): 8.1 min on 4 vCPUs (AMD EPYC)."]}}